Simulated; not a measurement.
{"series": "Core levels after adsorption of HNMe2 on fluorinated SiO₂", "what_changes": "its form and face", "about": "These values are gathered from the members' own records, and the series may have further members that aren't given here. A pair of members is compared in the methods that have both. The methods disagree on it if two put it in opposite orders, each by more than any stated margin, and it's otherwise too close to tell if one is within that margin. Signs are counted likewise. A percentage is null where the mean size is within the margin. Agreement between methods doesn't show that they're right.", "quantities": [{"quantity": "N 1s binding energy from the clean face's vacuum level, in eV", "methods_and_checks": ["Plane-wave PAW DFT in VASP 6.6.1, as the difference of total energies with and without a core hole, corrected on a surface for the hole's periodic images. Each functional takes the same structure, which r²SCAN+rVV10 in our DFT code relaxed, mostly from a learned potential's proposal. Each element's binding energies are tied to one measured line, so the functionals' agreement on their size shows little, and it's their changes between members that test them. The runs have a frozen core, and on our test molecules r²SCAN's 2p shifts of Al, Si, P and S were on average 6 to 7% larger than all-electron PySCF's, by up to 0.6 eV, and some metals' were off by as large a share or more. A small shift whose initial- and final-state parts nearly cancel can be off by a larger one. A member with unlike atoms of an element gives the sort that its note names. Unless the quantity names an element, that atom can be of another element from one member to the next, as the one that binds comes first. Outside metals each face has its own zero, its vacuum level, so a change of binding energy between faces includes that of their potentials, and spectra wouldn't show it as it stands. Members can differ in their site and coverage, and their own records have the known errors."], "members": [{"member": "α-cristobalite SiO₂(101) with 4.9 F per nm²", "note": "1s of N in HNMe2, bonded to H and 2 C, and to Si of the surface; its sort is unchecked against measurements", "r²SCAN": 406.98, "HSE06": 407.06, "PBEsol": 407.04}, {"member": "amorphous SiO₂ with 4.1 F per nm²", "note": "1s of N in HNMe2, bonded to H and 2 C, and to Si of the surface; its sort is unchecked against measurements", "r²SCAN": 406.94, "HSE06": 407.03, "PBEsol": 407.01}], "agreement": {"margin": 0.1, "all methods": {"on_each_member's_sign": {"agree": 2, "disagree": 0}, "on_each_pair's_order": {"agree": 0, "disagree": 0, "too_close_to_tell": 1}}, "HSE06 against r²SCAN": {"on_each_member's_sign": {"agree": 2, "disagree": 0}, "on_each_pair's_order": {"agree": 0, "disagree": 0, "too_close_to_tell": 1}, "mean_difference": 0.085, "mean_absolute_difference_as_percent_of_the_mean_size": 0.0, "mean_absolute_difference_in_changes_between_members_as_percent_of_their_mean_size": null}, "PBEsol against r²SCAN": {"on_each_member's_sign": {"agree": 2, "disagree": 0}, "on_each_pair's_order": {"agree": 0, "disagree": 0, "too_close_to_tell": 1}, "mean_difference": 0.065, "mean_absolute_difference_as_percent_of_the_mean_size": 0.0, "mean_absolute_difference_in_changes_between_members_as_percent_of_their_mean_size": null}}}, {"quantity": "shift from free HNMe2's N bonded to H and 2 C, in eV", "methods_and_checks": ["Plane-wave PAW DFT in VASP 6.6.1, as the difference of total energies with and without a core hole, corrected on a surface for the hole's periodic images. Each functional takes the same structure, which r²SCAN+rVV10 in our DFT code relaxed, mostly from a learned potential's proposal. Each element's binding energies are tied to one measured line, so the functionals' agreement on their size shows little, and it's their changes between members that test them. The runs have a frozen core, and on our test molecules r²SCAN's 2p shifts of Al, Si, P and S were on average 6 to 7% larger than all-electron PySCF's, by up to 0.6 eV, and some metals' were off by as large a share or more. A small shift whose initial- and final-state parts nearly cancel can be off by a larger one. A member with unlike atoms of an element gives the sort that its note names. Unless the quantity names an element, that atom can be of another element from one member to the next, as the one that binds comes first. Outside metals each face has its own zero, its vacuum level, so a change of binding energy between faces includes that of their potentials, and spectra wouldn't show it as it stands. Members can differ in their site and coverage, and their own records have the known errors."], "members": [{"member": "α-cristobalite SiO₂(101) with 4.9 F per nm²", "note": "1s of N in HNMe2, bonded to H and 2 C, and to Si of the surface; counted from free HNMe2's N bonded to H and 2 C; its sort is unchecked against measurements", "r²SCAN": 2.12, "HSE06": 2.18, "PBEsol": 2.07}, {"member": "amorphous SiO₂ with 4.1 F per nm²", "note": "1s of N in HNMe2, bonded to H and 2 C, and to Si of the surface; counted from free HNMe2's N bonded to H and 2 C; its sort is unchecked against measurements", "r²SCAN": 2.08, "HSE06": 2.15, "PBEsol": 2.04}], "agreement": {"margin": 0.1, "all methods": {"on_each_member's_sign": {"agree": 2, "disagree": 0}, "on_each_pair's_order": {"agree": 0, "disagree": 0, "too_close_to_tell": 1}}, "HSE06 against r²SCAN": {"on_each_member's_sign": {"agree": 2, "disagree": 0}, "on_each_pair's_order": {"agree": 0, "disagree": 0, "too_close_to_tell": 1}, "mean_difference": 0.065, "mean_absolute_difference_as_percent_of_the_mean_size": 3.1, "mean_absolute_difference_in_changes_between_members_as_percent_of_their_mean_size": null}, "PBEsol against r²SCAN": {"on_each_member's_sign": {"agree": 2, "disagree": 0}, "on_each_pair's_order": {"agree": 0, "disagree": 0, "too_close_to_tell": 1}, "mean_difference": -0.045, "mean_absolute_difference_as_percent_of_the_mean_size": 2.1, "mean_absolute_difference_in_changes_between_members_as_percent_of_their_mean_size": null}}}, {"quantity": "C 1s binding energy from the clean face's vacuum level, in eV", "methods_and_checks": ["Plane-wave PAW DFT in VASP 6.6.1, as the difference of total energies with and without a core hole, corrected on a surface for the hole's periodic images. Each functional takes the same structure, which r²SCAN+rVV10 in our DFT code relaxed, mostly from a learned potential's proposal. Each element's binding energies are tied to one measured line, so the functionals' agreement on their size shows little, and it's their changes between members that test them. The runs have a frozen core, and on our test molecules r²SCAN's 2p shifts of Al, Si, P and S were on average 6 to 7% larger than all-electron PySCF's, by up to 0.6 eV, and some metals' were off by as large a share or more. A small shift whose initial- and final-state parts nearly cancel can be off by a larger one. A member with unlike atoms of an element gives the sort that its note names. Unless the quantity names an element, that atom can be of another element from one member to the next, as the one that binds comes first. Outside metals each face has its own zero, its vacuum level, so a change of binding energy between faces includes that of their potentials, and spectra wouldn't show it as it stands. Members can differ in their site and coverage, and their own records have the known errors."], "members": [{"member": "α-cristobalite SiO₂(101) with 4.9 F per nm²", "note": "1s of C in HNMe2, bonded to 3 H and N; its sort is unchecked against measurements", "r²SCAN": 292.35, "HSE06": 292.38, "PBEsol": 292.28}, {"member": "amorphous SiO₂ with 4.1 F per nm²", "note": "1s of C in HNMe2, bonded to 3 H and N; its sort is unchecked against measurements", "r²SCAN": 292.33, "HSE06": 292.38, "PBEsol": 292.28}], "agreement": {"margin": 0.1, "all methods": {"on_each_member's_sign": {"agree": 2, "disagree": 0}, "on_each_pair's_order": {"agree": 0, "disagree": 0, "too_close_to_tell": 1}}, "HSE06 against r²SCAN": {"on_each_member's_sign": {"agree": 2, "disagree": 0}, "on_each_pair's_order": {"agree": 0, "disagree": 0, "too_close_to_tell": 1}, "mean_difference": 0.04, "mean_absolute_difference_as_percent_of_the_mean_size": 0.0, "mean_absolute_difference_in_changes_between_members_as_percent_of_their_mean_size": null}, "PBEsol against r²SCAN": {"on_each_member's_sign": {"agree": 2, "disagree": 0}, "on_each_pair's_order": {"agree": 0, "disagree": 0, "too_close_to_tell": 1}, "mean_difference": -0.06, "mean_absolute_difference_as_percent_of_the_mean_size": 0.0, "mean_absolute_difference_in_changes_between_members_as_percent_of_their_mean_size": null}}}, {"quantity": "shift from free HNMe2's C bonded to 3 H and N, in eV", "methods_and_checks": ["Plane-wave PAW DFT in VASP 6.6.1, as the difference of total energies with and without a core hole, corrected on a surface for the hole's periodic images. Each functional takes the same structure, which r²SCAN+rVV10 in our DFT code relaxed, mostly from a learned potential's proposal. Each element's binding energies are tied to one measured line, so the functionals' agreement on their size shows little, and it's their changes between members that test them. The runs have a frozen core, and on our test molecules r²SCAN's 2p shifts of Al, Si, P and S were on average 6 to 7% larger than all-electron PySCF's, by up to 0.6 eV, and some metals' were off by as large a share or more. A small shift whose initial- and final-state parts nearly cancel can be off by a larger one. A member with unlike atoms of an element gives the sort that its note names. Unless the quantity names an element, that atom can be of another element from one member to the next, as the one that binds comes first. Outside metals each face has its own zero, its vacuum level, so a change of binding energy between faces includes that of their potentials, and spectra wouldn't show it as it stands. Members can differ in their site and coverage, and their own records have the known errors."], "members": [{"member": "α-cristobalite SiO₂(101) with 4.9 F per nm²", "note": "1s of C in HNMe2, bonded to 3 H and N; counted from free HNMe2's C bonded to 3 H and N; its sort is unchecked against measurements", "r²SCAN": 0.94, "HSE06": 0.97, "PBEsol": 0.87}, {"member": "amorphous SiO₂ with 4.1 F per nm²", "note": "1s of C in HNMe2, bonded to 3 H and N; counted from free HNMe2's C bonded to 3 H and N; its sort is unchecked against measurements", "r²SCAN": 0.93, "HSE06": 0.96, "PBEsol": 0.87}], "agreement": {"margin": 0.1, "all methods": {"on_each_member's_sign": {"agree": 2, "disagree": 0}, "on_each_pair's_order": {"agree": 0, "disagree": 0, "too_close_to_tell": 1}}, "HSE06 against r²SCAN": {"on_each_member's_sign": {"agree": 2, "disagree": 0}, "on_each_pair's_order": {"agree": 0, "disagree": 0, "too_close_to_tell": 1}, "mean_difference": 0.03, "mean_absolute_difference_as_percent_of_the_mean_size": 3.2, "mean_absolute_difference_in_changes_between_members_as_percent_of_their_mean_size": null}, "PBEsol against r²SCAN": {"on_each_member's_sign": {"agree": 2, "disagree": 0}, "on_each_pair's_order": {"agree": 0, "disagree": 0, "too_close_to_tell": 1}, "mean_difference": -0.065, "mean_absolute_difference_as_percent_of_the_mean_size": 7.0, "mean_absolute_difference_in_changes_between_members_as_percent_of_their_mean_size": null}}}, {"quantity": "shift from the substrate's own line, of a surface atom that the species has changed, in eV", "methods_and_checks": ["Plane-wave PAW DFT in VASP 6.6.1, as the difference of total energies with and without a core hole, corrected on a surface for the hole's periodic images. Each functional takes the same structure, which r²SCAN+rVV10 in our DFT code relaxed, mostly from a learned potential's proposal. Each element's binding energies are tied to one measured line, so the functionals' agreement on their size shows little, and it's their changes between members that test them. The runs have a frozen core, and on our test molecules r²SCAN's 2p shifts of Al, Si, P and S were on average 6 to 7% larger than all-electron PySCF's, by up to 0.6 eV, and some metals' were off by as large a share or more. A small shift whose initial- and final-state parts nearly cancel can be off by a larger one. A member with unlike atoms of an element gives the sort that its note names. Unless the quantity names an element, that atom can be of another element from one member to the next, as the one that binds comes first. Outside metals each face has its own zero, its vacuum level, so a change of binding energy between faces includes that of their potentials, and spectra wouldn't show it as it stands. Members can differ in their site and coverage, and their own records have the known errors."], "members": [{"member": "α-cristobalite SiO₂(101) with 4.9 F per nm²", "note": "2p3/2 of surface Si bonded to F and 3 O, and to N of the species; its sort is unchecked against measurements", "r²SCAN": -0.1, "HSE06": -0.09, "PBEsol": -0.13}, {"member": "amorphous SiO₂ with 4.1 F per nm²", "note": "2p3/2 of surface Si bonded to 4 O, and to N of the species; its sort is unchecked against measurements", "r²SCAN": -0.04, "HSE06": -0.03, "PBEsol": -0.04}], "agreement": {"margin": 0.1, "all methods": {"on_each_member's_sign": {"agree": 0, "disagree": 0, "too_close_to_tell": 2}, "on_each_pair's_order": {"agree": 0, "disagree": 0, "too_close_to_tell": 1}}, "HSE06 against r²SCAN": {"on_each_member's_sign": {"agree": 0, "disagree": 0, "too_close_to_tell": 2}, "on_each_pair's_order": {"agree": 0, "disagree": 0, "too_close_to_tell": 1}, "mean_difference": 0.01, "mean_absolute_difference_as_percent_of_the_mean_size": null, "mean_absolute_difference_in_changes_between_members_as_percent_of_their_mean_size": null}, "PBEsol against r²SCAN": {"on_each_member's_sign": {"agree": 0, "disagree": 0, "too_close_to_tell": 2}, "on_each_pair's_order": {"agree": 0, "disagree": 0, "too_close_to_tell": 1}, "mean_difference": -0.015, "mean_absolute_difference_as_percent_of_the_mean_size": null, "mean_absolute_difference_in_changes_between_members_as_percent_of_their_mean_size": null}}}]}